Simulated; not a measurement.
{"formula": "TiAgIn2", "space_group": "P4/mmm", "property": "orbital make-up of the electronic states", "method": {"name": "r²SCAN, with Löwdin's projections of the states", "program": "our DFT code", "known_error": "In our tests on 61 crystals, our DFT code and VASP agreed within 0.05 eV on a centre and 1 point on a share nine times in ten, but another choice of orbitals often changes a share by 10 to 60% of itself, and typically moves a centre by 0.1 eV, or by 0.3 for an early metal's d and 0.7 for a metal's p."}, "notes": ["Our DFT code projects the states on free atoms' orbitals, made orthogonal by Löwdin's method, and our own script averages over energy, so counts and shares are approximate.", "A shell's centre is the mean energy of the middle 80% of its filled states, over all its element's atoms, and its marks are the means around their 10% and 90% points. Its count includes its share of the bonds, so a formally empty shell has one too.", "Energies are from the Fermi level, and states are counted down to −12 eV, or −17 for Ti 3d, In 5s and In 5p. A shell may have gaps between its marks, so its centre is a mean and needn't be a level. Weight in a distant band can pull a mark far out, and the centre too.", "Densities of states are of both spins, and are converged to about 5%, except beside narrow peaks and in dips. Those at the Fermi level are averaged over about 0.1 eV, so beside a steep edge they take in its tail.", "The rest of the states lies in shells that aren't named, such as most elements' outer s, or in no orbital, as between the atoms. Most metals' empty p shells aren't projected on, so their neighbours' counts and shares take in part of that weight.", "These states are calculated without spin–orbit coupling, which would split In 5p."], "caution": "The crystal's structure or ground state is in some doubt; see the notes after the results.", "structure": {"cell": {"a": 3.065, "c": 8.239}, "sites": [["Ti", "1a", 0, 0, 0], ["Ag", "1b", 0, 0, 0.5], ["In", "2h", 0.5, 0.5, 0.2462]], "relaxed_in": "r²SCAN", "starting_structure": "a calculated one from the Alexandria database"}, "values": {"filled_shells": {"Ti 3d": {"electrons_per_atom": 3.0, "centre_eV": -1.3, "lower_mark_eV": -4.0, "upper_mark_eV": -0.2}, "Ag 4d": {"electrons_per_atom": 9.8, "centre_eV": -5.49, "lower_mark_eV": -6.5, "upper_mark_eV": -4.5}, "In 5s": {"electrons_per_atom": 1.1, "centre_eV": -6.35, "lower_mark_eV": -9.1, "upper_mark_eV": -2.6}, "In 5p": {"electrons_per_atom": 2.4, "centre_eV": -3.45, "lower_mark_eV": -7.6, "upper_mark_eV": -0.8}}, "states_at_the_fermi_level_per_eV_per_atom": 0.43, "mean_states_per_eV_per_atom_in_ranges_from_the_fermi_level": {"−1.5 to 0 eV": 0.55, "−0.3 to 0 eV": 0.5, "0 to 0.3 eV": 0.33, "0 to 1.5 eV": 0.68}, "shares_at_the_fermi_level_percent": {"Ti 3d": 66, "In 5p": 23, "Ag 4d": 2, "In 5s": 2, "the rest": 7}, "states_at_the_fermi_level_per_eV_per_atom_of_its_element": {"Ti 3d": 1.13, "Ag 4d": 0.032, "In 5s": 0.014, "In 5p": 0.19}}, "ground_state": {"method": "r²SCAN", "program": "our DFT code", "energy_above_hull_meV_per_atom": 63, "magnetic_order": "antiferromagnetic", "kind_of_order_is_decided_in_this_method": false}, "notes_on_the_results": {"notes": ["Within 1.5 eV of the Fermi level the density of states, per eV and atom and averaged over about 0.1 eV, is highest (1.26) at +1.25 eV. Within 1.5 eV of the Fermi level it is lowest (0.32) at +0.15 eV.", "The remaining notes are on the crystal's structure and ground state.", "The magnetic order is undecided, since the lowest states are too close to rank with confidence. Only some starts reach its moments, and DFT often gives such a metal moments that the real one lacks, so this one's may not be real."]}, "run_times": {"this_property": ["Our DFT code, r²SCAN single point with density of states (8 atoms, 360 k-points, 1,848-point k-mesh for the density of states, spin-polarised): 58 s on 16 vCPUs (AMD EPYC)."]}}